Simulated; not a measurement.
{"fragment": "H", "formula": "H", "covered_by": "CH3*, 6 in the cell, or 5.2 a nm²", "face": "NiSi(111)", "about": "Part of a network of reactions for the thermal atomic layer deposition of NiSi on itself. The slab was cut from the crystal at rev-vdW-DF2's lattice (a = 5.156, b = 3.364, c = 5.600 Å), and is 8.2 Å thick, with its lowest 57% of atoms held and Ni and Si outermost. In rev-vdW-DF2 it had the lowest surface energy, by only 1 to 3%, of 39 endings of 9 low-index faces that aren't polar, each in its smallest cell, at chemical potentials midway between those of the film's equilibria with its two neighbouring solids. In rev-vdW-DF2's tests of this slab with Cl, CO and an adatom, a finer k-mesh than the energies' moved an energy of adsorption by up to 0.01 eV (0.8%), a wider cell (where the site was the same) by 0.009 eV (0.7%), and more held layers by 0.03 eV (2.3%), where the percentages are of those energies' mean size.", "method": "Plane-wave PAW DFT in our DFT code. rev-vdW-DF2 made the structures and vibrations, from starts that learned potentials proposed, and r²SCAN+rVV10, optB88-vdW and RPBE are single points on those structures. optB88-vdW is close kin to rev-vdW-DF2, so their agreement shows little. RPBE has no dispersion, so it binds large fragments too weakly, to the slab and to each other. A star marks what is adsorbed. Energies are electronic, with no zero-point energy unless they say so. PET-MAD ran with D3 dispersion. The slab is Ni42Si48, with its lowest 51 atoms held, in a cell of 1.16 nm² by 25 Å, with a dipole correction. Its k-mesh is 2×2 shifted for structures and 3×3 shifted for energies, which are extrapolated from a Gaussian smearing of 0.2 eV. Each energy had a search for lower electronic states. rev-vdW-DF2's also tested for a magnet, and the other methods have spin only where it found one. In a bond or a structure the slab's atoms are marked (s) and the layer's (l), and z is from the slab's highest atom under the layer alone. Atoms count as bonded within 1.22 times the sum of their covalent radii plus 0.1 Å, and hollows of different stacking aren't told apart. Wavenumbers are with the slab held still, so by the reduced mass the stretch of a bond to one of its atoms is too low, by up to about half where that atom is much the lighter. The layer is held still too, so the stretch of a heavy atom's bond to one of its light atoms can be several times too low. The layer's copies are spectators, and whatever the equation names is added to them. Every structure has that same count, which stay whole on the slab but are arranged anew, and its energy is taken against the layer alone, as its own search arranged it, which needn't be the lowest way. What is added can squeeze the spectators into the rest of a small cell, which can cost more than on a wide face at this coverage. Only a metal atom that is added, bare or in a complex, may bond to spectators, and not if one of its ligands is their like. Any other bond to one counts as another species, and so as another step. Whether such a layer would form, or last at a process's temperature, isn't tested here.", "the_layer_alone_in_rev-vdW-DF2": {"copies_by_their_bonds": {"C to 1 Si": 6}}, "known_errors": ["Against 9 binding energies of H, O and small molecules on Ru, Rh and Ir, derived from measurements, the mean absolute error was 0.33 eV (29% of the mean size) in rev-vdW-DF2, 0.49 (43%) in r²SCAN+rVV10, 0.33 (29%) in optB88-vdW and 0.29 (25%) in RPBE. In rev-vdW-DF2, all of them were too strong. RPBE's error is mostly that of NH₃ and two alkanes, which it binds too weakly or not at all. In rev-vdW-DF2, 7 differences between them of over 0.2 eV (0.61 on average) were 25% off, and 100% had the right sign. So rev-vdW-DF2 missed our pass mark (0.2 eV and 25%, with differences under 50% off and 85% right in sign). Trends between faces are barely tested. No measured case had a halogen, a precursor or a large ligand, or was on Mo or a compound.", "That check is of clean faces. Among spectators only two values were checked, water's binding among O on Ru and CO's barrier to burning among O on Rh (with 0.44 of a layer, against the measured 0.5), and the mean absolute error was 0.18 eV (20% of the mean size) in rev-vdW-DF2, 0.33 (37%) in r²SCAN+rVV10, 0.18 (21%) in optB88-vdW and 0.27 (30%) in RPBE. These are too few for a pass.", "A lower arrangement may exist. A fragment that is no step's reactant has seldom had such a start.", "Of 161 random states and tops on covered faces, a search twice as long from another seed found one lower by over 0.1 eV for 29 (18%), by 1.12 eV at most, and only a higher one for 25. It found one for 1 of the 2 that had none.", "In 14 random cases with no spin in the narrower cells, VASP's r²SCAN+rVV10 gave the saddles' heights over their two ends within 0.008 eV of this program's on average (1.0% of their mean size), and 0.04 eV at worst."], "search": "The learned potential PET-MAD relaxed 62 starts, and then 32 changes to the lowest. Some were set aside, as a spectator rose out of contact with the slab (6 starts). Another learned potential relaxed the lowest again. DFT relaxed 5 of the proposed structures.", "reaction": "0.5 H2(g) → H*", "its_energy_eV": {"covered": {"rev-vdW-DF2": 0.05, "r²SCAN+rVV10": -0.01, "optB88-vdW": 0.08, "RPBE": 0.16, "range": "0.17 eV, of values near zero (0.09 eV without RPBE)", "signs": "too near zero to tell"}, "clean": {"rev-vdW-DF2": -0.61, "r²SCAN+rVV10": -0.74, "optB88-vdW": -0.61, "RPBE": -0.53}}, "rise_from_the_clean_face_eV": {"rev-vdW-DF2": 0.66, "r²SCAN+rVV10": 0.73, "optB88-vdW": 0.69, "RPBE": 0.69, "range": "0.07 eV, 10% of their mean size (0.07 eV without RPBE)", "signs": "agree"}, "in_rev-vdW-DF2": {"bonded": "H to 1 Ni and 1 Si", "bonded_on_the_clean_face": "H to 1 Si", "bonds_to_the_slab_Å": {"H1–Ni(s)": [1.63], "H1–Si(s)": [1.69]}, "bader_charge_e": -0.47, "work_function_eV": {"the_layer_alone": 4.12, "with_it": 4.1}, "wavenumbers_cm-1": "393 960 1408", "to_the_nearest_spectators_Å": ["H1–H(l) 2.62", "H1–H(l) 3.08", "H1–H(l) 3.18"], "structure_Å": "H1 0.00 0.00 0.54; Si(s) 0.10 -1.38 -0.43; Ni(s) -1.22 0.50 -0.42; H(l) 2.08 -0.01 2.14; H(l) 1.23 -2.29 2.18; H(l) -1.97 1.78 2.28"}, "run_times": ["a search for a fragment's layers with the learned potential PET-MAD (154 atoms): 2,962 s on 16 vCPUs (AMD EPYC).", "anneals by molecular dynamics, and relaxations with a learned potential, and not DFT (114 atoms): 121 s on one shared H100.", "relaxations with a learned potential, and not DFT, 2 runs (114 to 115 atoms): 1 to 2 s each on one shared H100.", "rev-vdW-DF2 relaxation of a slab in our DFT code, 10 runs (114 to 115 atoms): 82 to 242 s each on 16 vCPUs (AMD EPYC, Intel Xeon).", "rev-vdW-DF2 single point on a slab in our DFT code, with a search for lower electronic states, 4 runs (114 to 115 atoms): 39 to 500 s each on 16 vCPUs (AMD EPYC, Intel Xeon).", "a search for a fragment's poses with the learned potential PET-MAD (91 atoms): 100 s on 16 vCPUs (AMD EPYC).", "a search for a fragment's poses among spectators with the learned potential PET-MAD (115 atoms): 292 s on 16 vCPUs (AMD EPYC).", "r²SCAN+rVV10 single point on a slab in our DFT code, with a search for lower electronic states, 2 runs (114 to 115 atoms): 222 to 669 s each on 16 vCPUs (AMD EPYC, Intel Xeon).", "optB88-vdW single point on a slab in our DFT code, with a search for lower electronic states, 2 runs (114 to 115 atoms): 58 to 71 s each on 16 vCPUs (AMD EPYC).", "RPBE single point on a slab in our DFT code, with a search for lower electronic states, 2 runs (114 to 115 atoms): 58 to 99 s each on 16 vCPUs (AMD EPYC, Intel Xeon).", "rev-vdW-DF2 force constants of an adsorbate by finite differences in our DFT code (115 atoms): 113 s on 16 vCPUs (Intel Xeon)."]}